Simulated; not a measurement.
{"formula": "PbTiO3", "space_group": "P4mm", "property": "a dopant's or impurity's charge states, levels and formation energy", "of": {"defect": "Sr on Ti's site"}, "series": ["Guests on Ti's site in PbTiO3 (P4mm)", "Sr on Ti's site in different crystals"], "results": {"r²SCAN": {"method": {"name": "r²SCAN supercell at one k-point, searched from several starting structures in PBEsol, corrected for its size, and set against HSE06's band edges, with the energies of the states that are stable or nearly so from a larger supercell of 115 atoms", "program": "VASP 6.6.1 for the supercells and the alignment of the band edges, and our DFT code for the host's permittivities, gap in HSE06 and competing phases, with our own scripts for the search, the relaxations and the size correction", "known_error": "As it's run here, against 16 measured levels of s and p elements on a site (12 in Si or Ge), this method was 0.09 eV off on average, or 7% of the gap (34% at worst), where guessing mid-gap is 31% off. That passed our mark. It gave no value for 2 more. The tests of the method as it's run here weren't blind: the calculation, and our rules for which values count, were refined after results on those cases had been seen, though nothing was fitted to them. Localised holes have come out as much as 0.8 eV too deep, which for Zn in Ga₂O₃ was 108% of the measured depth. Formation energies were checked only for 8 interstitial 3d metals in Si, and were 0.43 eV (16%) from measured ones on average, and mostly too low.", "formation_energies": "They are VASP's, all raised by 0.06 eV, which is our DFT code's difference from it on single points at a charge of −2, each with its own elements. That is because VASP's PAW files here are lighter."}, "values": {"host_band_gap_in_HSE06_eV": 3.06, "stable_charges": null, "transition_levels": [{"charges": "-1/-2", "above_valence_band_eV": null, "below_conduction_band_eV": null}], "formation_energy_with_fermi_level_at_valence_band_top_eV": {"-1": null, "-2": 4.43}, "formation_energy_with_fermi_level_in_mid_gap_eV": 1.38, "growth_for_these_energies": {"favours_the_defect": "most", "chemical_potentials_from_elements_at_0_K_eV": {"Sr": -5.91, "Ti": -8.05}, "in_equilibrium_with": ["O₂ gas at 1000 K and 1 bar", "solid PbO from the Materials Project", "solid SrTiO₃ from the Materials Project"]}, "unpaired_electrons": {"-1": 1, "-2": 0}}, "bader_charges": {"method": "Bader's partition of r²SCAN's density in our DFT code, on VASP's structures and spins, in units of e. They are usually much smaller than formal charges.", "by_the_cell's_charge": {"0": {"guest": 1.58, "atom_that_it_replaces": 2.28, "nearest_neighbours": [{"element": "O", "count": 5, "mean_charge": -1.23, "in_the_perfect_crystal": -1.25}]}, "−2": {"guest": 1.55, "atom_that_it_replaces": 2.28, "nearest_neighbours": [{"element": "O", "count": 5, "mean_charge": -1.28, "in_the_perfect_crystal": -1.25}]}}}, "second_code": {"method": "Our DFT code repeated the stable states in r²SCAN as single points on VASP's structures and spins, with its own PAW files and its own energies of the elements. It then searched each for a lower electronic state, with the spin free and the atoms held. The structures, the band edges, any change in a larger supercell and any hydrogen-like estimate are taken from the first calculation, so those aren't checked.", "formation_energy_from_the_elements_in_mid_gap": {"VASP_eV": 3.46, "dft_eV": 3.52, "difference_as_percent": 1.7}, "search_by_charge": {"0": "It found no state more than 0.05 eV lower.", "−2": "It found no state more than 0.05 eV lower."}}}, "HSE06": {"method": {"name": "HSE06 supercell at one k-point, with the atoms relaxed from where r²SCAN left them after a search in PBEsol, and corrected for its size, with r²SCAN's changes of energy in a larger supercell of 115 atoms", "program": "Our DFT code, after the semilocal runs in VASP 6.6.1, with our own scripts for the search, the relaxations and the size correction", "known_error": "As it's run here, against 18 measured levels of s and p elements on a site (13 in Si or Ge), this method was 0.08 eV off on average, or 9% of the gap (36% at worst), and mostly too high, where guessing mid-gap is 32% off. That passed our mark. The tests of the method as it's run here weren't blind: the calculation, and our rules for which values count, were refined after results on those cases had been seen, though nothing was fitted to them. It usually binds a localised hole less deeply than the study in r²SCAN does."}, "values": {"host_band_gap_eV": 3.12, "stable_charges": [0, -2], "further_charges_may_be_stable": true, "transition_levels": [{"charges": "0/-2", "above_valence_band_eV": 0.33, "below_conduction_band_eV": 2.78}]}}, "DD-RSH-CAM": {"method": {"name": "DD-RSH-CAM supercell at one k-point, with the atoms relaxed from where r²SCAN left them after a search in PBEsol, and corrected for its size, with r²SCAN's changes of energy in a larger supercell of 115 atoms", "program": "Our DFT code, after the semilocal runs in VASP 6.6.1, with our own scripts for the search, the relaxations and the size correction", "known_error": "As it's run here, against 16 measured levels of s and p elements on a site (13 in Si or Ge), this method was 0.10 eV off on average, or 10% of the gap (42% at worst), and mostly too high, where guessing mid-gap is 31% off. That passed our mark. It gave no value for 2 more. The tests of the method as it's run here weren't blind: the calculation, and our rules for which values count, were refined after results on those cases had been seen, though nothing was fitted to them. Localised holes have come out over 1 eV too deep, which for Li in MgO is over 150% of the measured depth."}, "values": {"host_band_gap_eV": 3.86, "stable_charges": [0, -2], "further_charges_may_be_stable": true, "transition_levels": [{"charges": "0/-2", "above_valence_band_eV": 0.61, "below_conduction_band_eV": 3.25}]}}}, "formation_energy_from_the_elements_in_mid_gap": {"about": "The guest comes from its element at 0 K, and any atom that it replaces returns to its own, so no compound limits their chemical potentials. The Fermi level is in the middle of HSE06's gap, and each method has its own lowest charge there. The elements have r²SCAN's structures and magnetic orders in each method, but for weak moments and moves worth under 0.05 eV, and any change that r²SCAN found in a larger supercell is added in each. Unless it's noted otherwise, the r²SCAN and rev-vdW-DF2 values are VASP's, shifted by our DFT code's difference from it on single points in r²SCAN. The HSE06 value comes from the same code and supercells as its levels, with no dispersion forces. The rev-vdW-DF2 value comes from single points in VASP on r²SCAN's structures and spins, at each charge within 0.5 eV of the lowest in r²SCAN. HSE06's and rev-vdW-DF2's formation energies haven't been checked against measurements. HSE06's value rests on elemental Ti, and a hybrid is poorly suited to a metal with partly filled d bands.", "r²SCAN": {"program": "VASP, shifted towards our DFT code", "charge": -2, "energy_eV": 3.52}, "HSE06": {"program": "our DFT code", "charge": -2, "energy_eV": 3.7, "by_charge_with_fermi_level_at_valence_band_top_eV": {"0": 6.15, "−2": 6.81}}, "rev-vdW-DF2": {"program": "VASP, shifted towards our DFT code", "charge": -2, "energy_eV": 3.21}, "agreement": {"on_the_sign": "they agree", "spread_eV": 0.49, "spread_as_percent_of_the_mean_size": 14}}, "explaining_quantities": {"about": "These are for the first supercell, and the charges that came out stable, except those whose energy is only an estimate. Each functional relaxes from the last one's structure, and stops once it's predicted to gain under 8 meV more (16 in r²SCAN, after its first step), so distances may be a few hundredths of an Å off its own minimum, or still the last one's. One k-point can split bonds that should be equal, by as much as 6% for a soft centre in a narrow gap, and so a splitting of that size doesn't show a real distortion. A guest's move off its site may be false too. Orbitals are Kohn–Sham ones at the supercell's one k-point, which misses the band edges, and count from that functional's own valence-band top with no correction for the cell's charge, so they aren't transition levels. The nearest atoms needn't all be bonded.", "host_band_edges_on_r²SCAN's_structure_with_the_mean_potentials_aligned": {"r²SCAN": {"valence_band_top_eV": 0.0, "conduction_band_bottom_eV": 2.14}, "HSE06": {"valence_band_top_eV": -0.37, "conduction_band_bottom_eV": 2.69}}, "host_static_permittivity_in_r²SCAN_principal_values": [16.8, 52.2, 52.2], "r²SCAN": {"moments_and_shares": "within VASP's atomic spheres", "nearest_atoms_of_the_replaced_atom_Å": {"O": [1.76, 1.97, 1.97, 1.97, 1.97]}, "by_charge": {"0": {"is_settled": false, "nearest_atoms_Å": {"O": [2.33, 2.33, 2.35, 2.35, 2.35]}, "guest_off_its_site_Å": 0.21, "largest_move_of_a_host_atom_Å": 0.95, "the_cell's_moment_μB": 0, "highest_filled_orbital": {"eV": -0.58, "percent_on_the_guest": 0}, "lowest_empty_orbital": {"eV": 1.03, "percent_on_the_guest": 0}}, "-2": {"is_settled": false, "nearest_atoms_Å": {"O": [2.28, 2.31, 2.31]}, "guest_off_its_site_Å": 0.22, "largest_move_of_a_host_atom_Å": 0.73, "the_cell's_moment_μB": 0, "highest_filled_orbital": {"eV": -0.49, "percent_on_the_guest": 0}, "lowest_empty_orbital": {"eV": 2.27, "percent_on_the_guest": 0}}}}, "HSE06": {"moments_and_shares": "Hirshfeld's and Voronoi's, in our DFT code", "nearest_atoms_of_the_replaced_atom_Å": {"O": [1.72, 1.98, 1.98, 1.98, 1.98]}, "by_charge": {"0": {"nearest_atoms_Å": {"O": [2.33, 2.34, 2.36, 2.36]}, "guest_off_its_site_Å": 0.21, "largest_move_of_a_host_atom_Å": 0.99, "the_cell's_moment_μB": 0, "highest_filled_orbital": {"eV": -0.64, "percent_on_the_guest": 0}, "lowest_empty_orbital": {"eV": 1.89, "percent_on_the_guest": 1}}, "-2": {"nearest_atoms_Å": {"O": [2.28, 2.33]}, "guest_off_its_site_Å": 0.22, "largest_move_of_a_host_atom_Å": 0.78, "the_cell's_moment_μB": 0, "highest_filled_orbital": {"eV": -0.54, "percent_on_the_guest": 0}, "lowest_empty_orbital": {"eV": 3.25, "percent_on_the_guest": 0}}}}, "DD-RSH-CAM": {"moments_and_shares": "Hirshfeld's and Voronoi's, in our DFT code", "nearest_atoms_of_the_replaced_atom_Å": {"O": [1.71, 1.98, 1.98, 1.98, 1.98]}, "by_charge": {"0": {"nearest_atoms_Å": {"O": [2.33, 2.34, 2.34, 2.36, 2.37]}, "guest_off_its_site_Å": 0.22, "largest_move_of_a_host_atom_Å": 1.06, "the_cell's_moment_μB": 0, "highest_filled_orbital": {"eV": -0.64, "percent_on_the_guest": 0}, "lowest_empty_orbital": {"eV": 2.64, "percent_on_the_guest": 1}}, "-2": {"nearest_atoms_Å": {"O": [2.26, 2.33]}, "guest_off_its_site_Å": 0.23, "largest_move_of_a_host_atom_Å": 0.78, "the_cell's_moment_μB": 0, "highest_filled_orbital": {"eV": -0.53, "percent_on_the_guest": 0}, "lowest_empty_orbital": {"eV": 3.98, "percent_on_the_guest": 0}}}}}, "structure": {"host": {"relaxed_in": "r²SCAN", "relaxed_by": "our DFT code", "cell": {"a": 3.842, "c": 4.483}, "sites": [["Pb", "1a", 0, 0, 0], ["Ti", "1b", 0.5, 0.5, 0.4515], ["O", "1b", 0.5, 0.5, 0.8398], ["O", "2c", 0.5, 0, 0.3487]], "starting_structure": "a measured one from the Crystallography Open Database"}, "defect_in_r²SCAN": {"supercell_vectors_Å": [[7.685, -3.842, 4.483], [3.842, 7.685, -4.483], [-3.842, 7.685, 4.483]], "the_16_nearest_atoms_from_the_guest_by_charge_Å": {"0, not settled": [["O", 0.03, -2.06, -1.09], ["O", 0.1, 2.16, -0.89], ["O", 0.56, -0.38, 2.25], ["O", -2.18, 0.11, -0.88], ["O", 2.15, 0.02, -0.95], ["O", 0.15, 0.18, -2.96], ["Pb", -1.86, 1.97, 2.27], ["Pb", 1.9, 1.91, -2.3], ["Pb", -1.89, 1.97, -2.28], ["Pb", -1.87, -1.97, 2.31], ["Pb", -1.96, -1.89, -2.31], ["Pb", 1.99, -1.83, -2.41], ["Pb", 1.95, 1.88, 2.45], ["O", 0.36, -3.36, 1.41], ["Pb", 1.91, -2.01, 2.49], ["Ti", 0.09, -3.74, -0.37]], "-2, not settled": [["O", 0.05, -0.01, 2.28], ["O", -2.12, 0.0, -0.91], ["O", 2.15, 0.0, -0.85], ["O", 0.02, -2.14, -0.9], ["O", 0.03, 2.15, -0.88], ["O", 0.06, 0.03, -2.96], ["Pb", -1.87, 1.88, 2.31], ["Pb", -1.9, 1.92, -2.28], ["Pb", 1.94, -1.91, -2.26], ["Pb", 1.93, 1.92, -2.26], ["Pb", -1.87, -1.92, 2.32], ["Pb", 1.9, -1.91, 2.32], ["Pb", -1.92, -1.93, -2.3], ["Pb", 1.91, 1.87, 2.38], ["Ti", -3.86, -0.01, -0.25], ["Ti", 0.03, 3.87, -0.19]]}}}, "notes": {"on all the methods": ["Charges from 0 to −2 were calculated, in a supercell of 60 atoms whose images lie 9.7 Å apart. There, at one mean-value k-point, away from Γ, VASP relaxed 39 defect structures with PBEsol, and then, with r²SCAN, the best at each charge that the defect held. A relaxation stops, often at its first step in the second functional, once it is predicted to gain under 4 meV more in the first or 8 meV in the second (16 after its first step), and that gain is counted. One that runs out of steps may have up to 50 meV left. The size correction (after Kumagai and Oba) uses a static permittivity of 17 to 52 by axis. Of the structures in PBEsol, 28 began from random distortions, at charges of 0, −1 and −2. Where PBEsol left other forms near the best there, the lowest few were relaxed in r²SCAN too. That stage found no clearly lower state that is counted.", "No run was made at a positive charge, since the search stops where PBEsol shows no level of the defect's own for more holes, so such a state isn't ruled out.", "This Sr has no valence electron left to give once the defect's charge is −2, so at 0 the further holes are on the host's atoms.", "Only the nearest neighbours are listed, so longer bonds may be left out.", "Every value leaves out spin–orbit coupling, which in r²SCAN narrows the host's gap by 0.02 eV (1%).", "The host was relaxed with its symmetry kept. On a coarser k-mesh that both codes took, VASP's gap with the supercell's PAW files differs from our DFT code's in HSE06 by −0.065 eV (−2.1%), and in DD-RSH-CAM by −0.062 eV (−1.7%). The conduction-band bottom is set by our DFT code's gap, so depths below it from VASP's cells would change by as much against VASP's own.", "DD-RSH-CAM's share of exact exchange comes from the electronic permittivity in r²SCAN, and wasn't made self-consistent. Fitted to the screening in the random-phase approximation on r²SCAN's bands, its inverse range is 1.40 Å⁻¹.", "The search can still miss a lower structure. In 91 settled defects of a random sample, twelve further random starting structures at each charge that they held lowered the least energy at some Fermi level by over 0.1 eV in 11, in r²SCAN's first supercell. The median of those falls was 0.4 eV (17% of the gap), and the largest 1.9 eV. Counting unstable charges too, 27 of 424 states fell by over 0.1 eV. This record's values include no such further random structures.", "To scale any error here, 0.1 eV is 3.3% of this crystal's gap in HSE06. The tests and other runs of ours that the methods' notes cite mostly used earlier builds of the programs."], "on r²SCAN": ["Aligned by the mean electrostatic potential, HSE06's valence-band top lies 0.37 eV below r²SCAN's, and its conduction-band bottom 0.55 eV above r²SCAN's, whose gap is 2.14 eV with the supercell's settings. Unless it is said below, a deep level stays put while those edges move, so its depth changes by that edge's shift.", "With r²SCAN, VASP also relaxed the states that are stable or nearly so in a larger supercell, of 115 atoms whose images lie 12.2 Å apart, and corrected them likewise. That changed their energies by +0.12 eV at 0, +0.05 eV at −1 with the hole trapped and 0.00 eV at −2. One more state was run in that cell, but at a charge of −1, a carrier that was held in the first cell didn't stay localised there by our test, which can be too strict, so its energy is less sure. The results include those changes, while the structures and the relaxation that follows a capture are the first cell's. Any other charge takes the change of the nearest one that was repeated without a trapped carrier. Counting from the valence-band top, the first cell alone gave (0/−2) at 0.39 eV. Not all of that is settled.", "At a charge of 0, it has 5 O at 2.33 to 2.35 Å, where Ti had 5 O at 1.74 to 1.98 Å, and one O atom has moved 1.0 Å away from the defect's site.", "The following capture's numbers are only for information, and aren't settled, since the energy of one of its two charges isn't. At a charge of −1 the defect can capture an electron from the conduction-band bottom, which frees 2.86 eV. The atoms then move, by 3.7 amu^½ Å in mass-weighted distance, and give 0.86 eV to phonons, so the emission peaks at 2.00 eV. Of that relaxation, 0.30 eV is the correction for the cell's size, mostly for the ions' polarisation beyond it. The motion and its forces are only those within the cell. By the forces that set off that motion, the phonons' mean energy is 50 meV, and so the Huang–Rhys factor is 17. That makes the band 0.49 eV wide at half its height in the cold, and 0.57 eV at 300 K. The two states' parabolas cross 1.2 eV up, which is the classical barrier to capture without light. Any error in HSE06's gap passes into these energies. This capture is at the level (−1/−2), 0.19 eV above the valence-band top and 2.86 eV below the conduction-band bottom. That isn't among the levels above, since the state at a charge of −1 misses being stable by 0.14 eV where it comes nearest. In that state the hole traps itself. 29% of its orbital is on one O, with 26% on one Pb and 7% on another O nearby. The first O's bond to Ti, of 1.99 Å, lengthens by 0.13 Å, its bond to Sr, of 2.28 Å, lengthens by 0.02 Å, and its bond to Pb, of 2.65 Å, shortens by 0.33 Å. The O moves 0.35 Å relative to those neighbours.", "The charge −1 misses being stable by 0.14 eV. But its hole is taken to move with the valence-band top from r²SCAN to HSE06, which adds 0.37 eV, while those at 0 aren't, with much the same bonds to the guest. So it may be stable, and its energy and levels aren't settled. Whether a charge more positive than −1 is stable isn't known, since that turns on an energy that this method can't give.", "These numbers aren't settled, and are only for information. The charges that came out stable are 0 and −2. With the Fermi level at the valence-band top, the formation energy came out at 3.77 eV at a charge of 0 and 4.24 eV at −1. A localised carrier's energy is from an orbital of the distorted cell without it, and moves with its band edge from r²SCAN to HSE06. Counted from the valence-band top, the runs put the level (0/−2) at 0.33 eV.", "O₂ is taken as no richer than at 1000 K and 1 bar, and all else is at 0 K. With the Fermi level less than 0.84 eV below the conduction-band bottom its energy is below zero, so it would form until it had pushed the Fermi level back.", "The supercell's shape and volume were held, and the strain around this Sr reaches its images, so the formation energies may be too high or too low.", "In such a compound of Pb and Ti, HSE06's gap may be too wide as well as too narrow, and the levels' depths err with it. The edges' error also passes into the formation energies of charged states, and of those with a shallow or localised carrier.", "The chemical potentials rest on energies at 0 K in r²SCAN, by our DFT code, of the elements, the host and any competing phases, each relaxed within its symmetry and searched for lower magnetic states in small cells. Those phases were picked from lists of known and predicted crystals by earlier calculations and learned potentials' estimates, so one may have been missed. Unmeasured cells that seem to be only the host with a little of the guest weren't counted.", "Between the charges 0 and −2 this Sr's Bader charge changes by only 0.03 e, so the carriers that make that difference probably lie mostly on the host's atoms."], "on HSE06": ["Our DFT code then relaxed the perfect cell and four of the defect's structures in HSE06, on the same lattice. The perfect cell's atoms moved by up to 0.04 Å, which gained 0.22 eV, and the defect's structures were given the same moves beforehand. The valence-band top and the gap of 3.12 eV are HSE06's by our DFT code for the crystal's own cell, whose atoms were relaxed likewise, but on a k-mesh and with its symmetry kept. That widened the gap by 0.06 eV.", "At each structure's end our DFT code searched for a lower electronic state, with the net spin free. The atoms were held in that search, so it can miss a state that is lower only once they have moved. For the states that count it found none more than 0.03 eV lower.", "With r²SCAN, VASP also relaxed the states that are stable or nearly so in a larger supercell, of 115 atoms whose images lie 12.2 Å apart, and corrected them likewise. That changed their energies by +0.12 eV at 0, +0.05 eV at −1 and 0.00 eV at −2. One more state was run in that cell, but at a charge of −1, a carrier that was held in the first cell didn't stay localised there by our test, which can be too strict, so its energy is less sure. HSE06 wasn't run in that cell, and its energies at those charges are given the same changes. Any other charge takes the change of the nearest one that was repeated without a trapped carrier. Where its own hole is spread and not trapped, that state takes the change of the one without it.", "As the Fermi level rises through the gap, the defect's charge goes from 0 to −2. (0/−2) lies 0.33 eV above the valence-band top and 2.78 eV below the conduction-band bottom. It takes more than one electron at once (negative U), and there the charge −1 lies 0.28 eV higher. No positive state was found to be stable in the gap.", "Counting from the valence-band top, the study from r²SCAN's energies, in HSE06's gap of 3.06 eV on r²SCAN's structure, has (0/−2) at 0.33 eV. Not all of that study's levels are settled.", "At a charge of −2, it has 5 O at 2.28 to 2.33 Å, where Ti had 5 O at 1.70 to 1.98 Å, and one O atom has moved 0.8 Å away from the defect's site.", "The defect's own relaxation in HSE06 gained 0.08 eV at 0, 0.05 eV at −1 and 0.03 eV at −2.", "The following capture's numbers are only for information, and aren't settled, since one of its two states isn't counted as stable. At a charge of 0 the defect can capture an electron from the conduction-band bottom, which frees 2.51 eV. The atoms then move, by 4.3 amu^½ Å in mass-weighted distance, and give 1.32 eV to phonons, so the emission peaks at 1.18 eV. Of that relaxation, 0.24 eV is the correction for the cell's size, mostly for the ions' polarisation beyond it. The motion and its forces are only those within the cell. By the forces that set off that motion, the phonons' mean energy is 55 meV, and so the Huang–Rhys factor is 24. That makes the band 0.64 eV wide at half its height in the cold, and 0.72 eV at 300 K. The two states' parabolas cross 0.27 eV up, which is the classical barrier to capture without light. Any error in HSE06's gap passes into these energies. This capture is at the level (0/−1), 0.61 eV above the valence-band top and 2.51 eV below the conduction-band bottom. That isn't among the levels above, since the state at a charge of −1 misses being stable by 0.28 eV where it comes nearest.", "In such a compound of Pb and Ti, HSE06's gap may be too wide as well as too narrow, and the levels' depths err with it."], "on DD-RSH-CAM": ["Our DFT code then relaxed the perfect cell and four of the defect's structures in DD-RSH-CAM, on the same lattice. The perfect cell's atoms moved by up to 0.05 Å, which gained 0.43 eV, and the defect's structures were given the same moves beforehand. The valence-band top and the gap of 3.86 eV are DD-RSH-CAM's by our DFT code for the crystal's own cell, whose atoms were relaxed likewise, but on a k-mesh and with its symmetry kept. That widened the gap by 0.10 eV. DD-RSH-CAM's share of exact exchange falls from 100% at short range to 17% at long range, which is the inverse of the crystal's electronic permittivity, and is half way between at 0.3 Å. Where a band edge is made of d levels whose shell isn't full, DD-RSH-CAM's gap can be far too wide: by 1 to 3 eV in the monoxides from MnO to NiO (Liu et al., 2020, J. Phys.: Condens. Matter 32, 015502). In our tests it is 0.7 eV too wide in TiO₂, whose shell is empty, and in LiCoO₂, whose cobalt has no moment, it is 6.5 eV where HSE06 gives 4.2.", "At each structure's end our DFT code searched for a lower electronic state, with the net spin free. The atoms were held in that search, so it can miss a state that is lower only once they have moved. For the states that count it found none more than 0.03 eV lower.", "With r²SCAN, VASP also relaxed the states that are stable or nearly so in a larger supercell, of 115 atoms whose images lie 12.2 Å apart, and corrected them likewise. That changed their energies by +0.12 eV at 0, +0.05 eV at −1 and 0.00 eV at −2. One more state was run in that cell, but at a charge of −1, a carrier that was held in the first cell didn't stay localised there by our test, which can be too strict, so its energy is less sure. DD-RSH-CAM wasn't run in that cell, and its energies at those charges are given the same changes. Any other charge takes the change of the nearest one that was repeated without a trapped carrier. Where its own hole is spread and not trapped, that state takes the change of the one without it.", "As the Fermi level rises through the gap, the defect's charge goes from 0 to −2. (0/−2) lies 0.61 eV above the valence-band top and 3.25 eV below the conduction-band bottom. It takes more than one electron at once (negative U), and there the charge −1 lies 0.20 eV higher. No positive state was found to be stable in the gap.", "Counting from the valence-band top, the study from r²SCAN's energies, in HSE06's gap of 3.1 eV, has (0/−2) at 0.33 eV. That puts (0/−2) 2.72 eV below HSE06's conduction-band bottom. Not all of that study's levels are settled.", "At a charge of −2, it has 5 O at 2.26 to 2.33 Å, where Ti had 5 O at 1.69 to 1.98 Å, and one O atom has moved 0.8 Å away from the defect's site. At a charge of 0, it has 5 O at 2.33 to 2.37 Å, where Ti had 5 O at 1.69 to 1.98 Å, and one O atom has moved 1.1 Å away from the defect's site.", "The defect's own relaxation in DD-RSH-CAM gained 0.16 eV at 0, 0.10 eV at −1 and 0.08 eV at −2.", "The following capture's numbers are only for information, and aren't settled, since one of its two states isn't counted as stable. At a charge of 0 the defect can capture an electron from the conduction-band bottom, which frees 3.06 eV. The atoms then move, by 5.1 amu^½ Å in mass-weighted distance, and give 1.66 eV to phonons, so the emission peaks at 1.40 eV. Of that relaxation, 0.24 eV is the correction for the cell's size, mostly for the ions' polarisation beyond it. The motion and its forces are only those within the cell. By the forces that set off that motion, the phonons' mean energy is 56 meV, and so the Huang–Rhys factor is 30. That makes the band 0.72 eV wide at half its height in the cold, and 0.80 eV at 300 K. The two states' parabolas cross 0.30 eV up, which is the classical barrier to capture without light. Any error in DD-RSH-CAM's gap passes into these energies. This capture is at the level (0/−1), 0.80 eV above the valence-band top and 3.06 eV below the conduction-band bottom. That isn't among the levels above, since the state at a charge of −1 misses being stable by 0.20 eV where it comes nearest."]}, "run_times": ["HSE06 single point, with a search for lower states, in our DFT code, 2 runs (60 atoms): 373 to 396 s each on 8 vCPUs (AMD EPYC).", "HSE06 relaxation, with a search for lower states, in our DFT code, 5 runs (60 atoms): 192 to 759 s each on 8 vCPUs (AMD EPYC, Intel Xeon).", "HSE06 band edges of the host in our DFT code (5 atoms): 8 s on 16 vCPUs (AMD EPYC).", "HSE06 relaxation of the host's own cell in our DFT code (5 atoms): 46 s on 8 vCPUs (Intel Xeon).", "HSE06 band edges of the host in our DFT code (5 atoms): 23 s on 8 vCPUs (Intel Xeon).", "DD-RSH-CAM single point, with a search for lower states, in our DFT code, 2 runs (60 atoms): 433 to 578 s each on 8 vCPUs (AMD EPYC).", "DD-RSH-CAM relaxation, with a search for lower states, in our DFT code, 5 runs (60 atoms): 430 to 4,495 s each on 8 vCPUs (AMD EPYC, Intel Xeon).", "DD-RSH-CAM band edges of the host in our DFT code (5 atoms): 13 s on 16 vCPUs (AMD EPYC).", "DD-RSH-CAM relaxation of the host's own cell in our DFT code (5 atoms): 74 s on 8 vCPUs (Intel Xeon).", "DD-RSH-CAM band edges of the host in our DFT code (5 atoms): 29 s on 8 vCPUs (AMD EPYC).", "HSE06 single point of a reference in our DFT code, 2 runs (1 to 2 atoms): 17 to 37 s each on 8 vCPUs (AMD EPYC).", "r²SCAN single point, with a search for lower states, in our DFT code, 3 runs (60 atoms): 52 to 57 s each on 8 vCPUs (AMD EPYC, Intel Xeon).", "r²SCAN single point of a reference in our DFT code, 2 runs (1 to 2 atoms): 3 to 6 s each on 8 vCPUs (AMD EPYC)."]}